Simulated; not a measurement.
{"formula": "ScVO2(SeO3)2", "space_group": "P2_1/c", "property": "point defect", "of": {"defect": "Cr on Sc's site"}, "method": {"name": "HSE06 supercell at one k-point, with the atoms held where r²SCAN left them after a search in PBEsol, and corrected for its size", "program": "VASP 6.6.1, with our DFT code for the band gap and the permittivities, and pydefect 0.10.1 for the correction", "known_error": "Twelve levels of V to Ni in five semiconductors, none an oxide or halide, lay 0.2 eV too near the valence band on average and up to 0.75."}, "notes": ["Charges from +3 to −1 were calculated, in a supercell of 96 atoms whose images lie 9.2 Å apart. There, at one mean-value k-point, away from Γ, VASP relaxed 32 defect structures with PBEsol, and then, with r²SCAN, the best at each charge that the defect held. A relaxation stops, often at its first step in the second functional, once it is predicted to gain under 4 meV more in the first or 8 meV in the second, and that gain is counted. One that runs out of steps may have up to 50 meV left. The size correction (after Kumagai and Oba) uses a static permittivity of 7.0 to 10.4 by axis.", "VASP then ran HSE06 on five of the defect's structures and on the perfect cell, with the atoms held. Those are the states that were stable in r²SCAN or might become so, with any other spin that lay lowest in PBEsol but that neither of the two could hold, and the hybrid hasn't tested any other charge. The valence-band top is the perfect cell's highest level, moved by r²SCAN's step from its k-point to the true top, and the gap of 4.0 eV is HSE06's by our DFT code.", "Only the nearest neighbours are listed, so longer bonds may be left out.", "The remaining notes are on the crystal's structure and ground state.", "A real form can lie above another if it is made at high pressure or temperature. DFT can also misrank two forms, as r²SCAN puts rutile above anatase, and hcp Co above bcc.", "In our tests on thirteen oxides of pentavalent V, the gap in r²SCAN was from 13% narrower than the measured one to 30% wider, and more often wider."], "caution": "Some of these results are doubtful; see the notes after them.", "structure": {"cell": {"a": 6.621, "b": 15.919, "c": 6.683, "beta": 92.87}, "sites": [["Sc", "4e", 0.0584, 0.1983, 0.3555], ["V", "4e", 0.3314, 0.0166, 0.3152], ["Se", "4e", 0.0417, 0.1049, 0.851], ["Se", "4e", 0.4338, 0.684, 0.9731], ["O", "4e", 0.0247, 0.1766, 0.0361], ["O", "4e", 0.07, 0.1818, 0.6776], ["O", "4e", 0.1205, 0.0688, 0.3676], ["O", "4e", 0.2088, 0.5809, 0.6926], ["O", "4e", 0.2511, 0.6836, 0.1374], ["O", "4e", 0.37, 0.2177, 0.3828], ["O", "4e", 0.4242, 0.0618, 0.1301], ["O", "4e", 0.4956, 0.5723, 0.9694]], "relaxed_in": "r²SCAN", "starting_structure": "a measured one from the Crystallography Open Database"}, "values": {"host_band_gap_eV": 3.96, "stable_charges": [1, 0, -1], "transition_levels": [{"charges": "+1/0", "above_valence_band_eV": 0.49, "below_conduction_band_eV": 3.47}, {"charges": "0/-1", "above_valence_band_eV": 3.0, "below_conduction_band_eV": 0.95}]}, "ground_state": {"method": "r²SCAN", "program": "our DFT code", "energy_above_hull_meV_per_atom": 7, "magnetic_order": "none"}, "notes_on_the_results": {"notes": ["As the Fermi level rises through the gap, the defect's charge goes from +1 to 0, then −1. (+1/0) lies 0.49 eV above the valence-band top and 3.47 eV below the conduction-band bottom. (0/−1) lies 3.00 eV above the valence-band top and 0.95 eV below the conduction-band bottom.", "Counting from the valence-band top, the study from r²SCAN's energies, in the same gap, has (+2/+1) at 0.11 eV; (+1/0) at 0.94 eV; (0/−1) at 3.16 eV.", "At a charge of +1, with two unpaired electrons and 88% of the atoms' spin on one Cr, it has 6 O at 1.79 to 2.03 Å, where Sc had 7 O at 2.07 to 2.34 Å (of which 1 O is now 3.09 Å away). At a charge of 0, with three unpaired electrons and 93% of the atoms' spin on one Cr, it has 6 O at 1.90 to 2.08 Å, where Sc had 7 O at 2.07 to 2.34 Å (of which 1 O is now 3.10 Å away). At a charge of −1, with four unpaired electrons and 67% of the atoms' spin on one Cr, it has 6 O at 1.86 to 2.14 Å, where Sc had 7 O at 2.07 to 2.34 Å (of which 1 O is now 3.08 Å away).", "At a charge of −1, HSE06 leaves a force of 1.5 eV/Å, net of any in the perfect cell, on an atom, so that state might gain up to some tenths of an eV by relaxing.", "At a charge of +1 and −1 at least one starting structure didn't settle, or rearranged the whole cell, and is left out. Where Cr has a partly filled d or f shell, its levels are less sure, since its structures and spins come from semilocal functionals, and a hybrid too can misplace such a shell.", "In r²SCAN another spin lay about as low at a charge of −1. The hybrid may not have been run with that spin, so such a charge may be more stable than it seems here.", "In the study in r²SCAN, the last electron at a charge of −1 is bound hardly more deeply, if at all, than one that traps itself in the perfect crystal, which gains 0.82 eV with its self-interaction avoided. So it may belong or pass to the host, and that charge may not be stable. In such a compound of V, HSE06's gap may be too wide as well as too narrow, and the levels' depths err with it.", "The remaining notes are on the crystal's structure and ground state.", "The crystal lies 7 meV per atom above another structure of this formula, a measured one (COD 4336278) in space group P2_1/c too but with its atoms arranged differently."]}, "run_times": {"this_property": ["Our DFT code, r²SCAN single point (48 atoms, 16 k-points): 14 s on 16 vCPUs (AMD EPYC).", "Our DFT code, HSE06 single point with band energies (48 atoms, 16 k-points, bands at 1 k-point): 7.8 min on 32 vCPUs (AMD EPYC).", "Our DFT code, r²SCAN single point with band energies (48 atoms, 30 k-points, bands at 4 k-points): 20 s on 16 vCPUs (AMD EPYC).", "Our DFT code, r²SCAN DFPT Γ-point phonons, permittivity and Born charges with their ground state (48 atoms, 24 k-points, further k-points of its own for the field's response): 5.2 min on 16 vCPUs (AMD EPYC).", "pydefect, finite-size charge corrections, 33 runs: 2 to 4 s each on 4 vCPUs, summing to 95 s.", "Its runs, timed or not, include those on the perfect crystal, and the semilocal search for the defect's structures."]}}